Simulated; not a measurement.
{"film": "amorphous Ga–Zn oxide (Ga:Zn = 2:1)", "defect": "one added H", "method": "Plane-wave PAW DFT in VASP 6.6.1, with the potentials In_d, Ga_d_GW, Zn, O and H, at 450 eV, in a periodic amorphous cell of about 72 metal atoms, made self-consistent at the one k-point (¼, ¼, ¼). Each run begins with a rough one in PBEsol, which in a charged cell gives a BRMIX warning, as it starts from neutral atoms. Every run is a single point at a structure that r²SCAN relaxed in our DFT code, in a cell that a learned potential had quenched. A defect's structure is a minimum from a search about one site. It needn't be the lowest there, nor its charge the stable one. The cell has one defect for about 100 O, and a uniform background cancels any charge. Its O are matched to the perfect film's by the least movement, which also names any vacant site, and a distance from the defect is from the nearest of that site and its H. r²SCAN and LAK are meta-GGAs, and HSE06 is a screened hybrid. A quadrupole coupling, as NMR sees it, is C_Q = eQV_zz/h, where V_zz is the largest principal value in size of the electric field gradient at the nucleus, with the atoms at rest and no spin. η is that tensor's asymmetry, from 0 to 1, and near 1 the sign of C_Q means little. Q is 2.85783 for ²H, −25.58 for ¹⁷O, 772 for ¹¹⁵In, 107 for ⁷¹Ga and 122 for ⁶⁷Zn, in mb (Pyykkö, Mol. Phys. 116, 1328, 2018), the last good to 8%. The cores are frozen, so their polarisation is left out. The atoms described are any H, any hydroxyl's O, the nearest metal to any H on metal and, where electrons are trapped, the nearby metal or pair of metals whose spheres gain most s electrons in r²SCAN. Beside an H, those must also match the metals that hold the electrons in our DFT code. If that leaves no O or no metal, the most changed one is added, which is that within 4 Å whose 1s level the defect moves most, up or down. In, Ga and Zn count as bonded to O within 2.65, 2.35 and 2.5 Å, and to H within 2.45, 2.2 and 2.25, and H to O within 1.3.", "film's_making": "The film is modelled by 8 cubic, periodic and stoichiometric cells of 168 atoms, with no surface and no hydrogen of their own. A learned potential cooled each from a melt, at 10 K/ps from 1,900 to 700 K, at no pressure. r²SCAN relaxed the cells to zero pressure, though a cube keeps a shear stress of about 1 GPa, and aged them: it put a vacancy (neutral, and +2) or a proton at each O, or a hydride beside each metal atom, relaxed, undid that and relaxed again, and kept any form that was over 0.04 eV lower with no O–O or metal–metal bond. A wider search can still find lower ones. A sputtered or ALD film isn't made so, and its structure may differ.", "known_errors": "Against PySCF's r²SCAN with all electrons in 11 small molecules, the gradients at In, Ga and Zn were on average 10 to 12% too small with the usual potentials, and 2 to 4% with semicore ones, which free the next s and p shells. With either they were about 4% too small at O, and 3% too large at H. In four cells of amorphous InGaZnO₄, semicore potentials raised In's by 10%, Ga's by 9% and Zn's by 4%. No value here is corrected for that. In five defects' cells with the usual potentials, a cutoff of 600 eV or four k-points moved an element's in r²SCAN by under 1% on average. No larger cell was tried, and no second code has repeated a film.", "lab_check": "Against seven measured couplings of Zn, Ga and O in crystalline oxides and hydroxides, r²SCAN's median miss was 20%, which misses our bar of 15%, LAK's 20% and HSE06's 18%. r²SCAN's were 20 to 26% too small at three Ga, 43% at the one Zn, and up to 17% too large at three O. With semicore potentials, which we tried afterwards, its median miss was 18%. We found none at In or H, or in a film.", "series": "Quadrupole couplings: added H atoms in amorphous Ga–Zn oxide (Ga:Zn = 2:1)", "cell": {"name": "cell 7, site 140", "atoms_with_no_defect": "Ga48 Zn24 O96", "side_Å": 12.9, "film's_density_g/cm³": 5.08}, "charge": "−1", "hydrogen_is": "a hydroxyl", "atoms_within_4_Å_of_the_defect_or_described_below,_by_their_numbers_in_this_cell,_xyz_in_Å": "H 168: 0.00 0.00 0.00; O 142: -0.64 -0.72 -0.01; O 137: 1.68 0.96 1.03; Ga 44: 0.18 -2.36 0.42; O 140: -0.45 2.55 -0.37; Zn 54: -1.33 -1.32 -1.89; Ga 18: 0.45 2.34 1.29; Ga 14: -2.31 1.89 -0.32; O 148: -0.88 1.71 2.38; O 144: 2.01 -2.31 -0.29; O 145: -0.10 -0.39 -3.06; Zn 68: 1.82 -0.54 2.48; O 77: 0.73 -2.12 2.19; Ga 17: 2.87 1.32 -0.32; Zn 59: -3.29 -0.32 0.04; O 149: -0.16 -3.03 -1.37; O 127: 2.63 0.57 -2.03; Zn 70: -1.97 0.08 2.84; Ga 25: 1.22 0.84 -3.27; O 89: -1.23 -3.35 1.22; O 113: -3.15 -1.72 -1.34; Ga 45: 0.66 3.50 -1.51; O 101: 2.29 3.12 -0.63; Ga 19: 1.63 -3.07 -1.97", "about_this_form": ["Its H is bonded as at charge +1, and metals nearby trap the two further electrons. Except in Ga-rich films with no In, such forms nearly always lie over their site's form at +1 in HSE06, even with the Fermi level at the conduction edge."], "nuclei": [{"nucleus": "²H of atom 168", "is": "a hydroxyl's H", "neighbours_(and_how_many_O_each_metal_has)": "nearest O at 0.966 and 2.19 Å; its O has Ga at 1.88 Å (5 O), Zn at 2.09 Å (5 O)", "C_Q_MHz": {"r²SCAN": 0.297, "LAK": 0.297, "HSE06": 0.298}, "η": {"r²SCAN": 0.03, "LAK": 0.03, "HSE06": 0.03}}, {"nucleus": "¹⁷O of atom 142", "is": "a hydroxyl's O", "neighbours_(and_how_many_O_each_metal_has)": "Ga at 1.88 Å (5 O), Zn at 2.09 Å (5 O); H at 0.966 Å", "from_the_defect_Å": 0.97, "in_the_perfect_film": "Ga at 1.82 Å (4 O), Zn at 1.97 Å (4 O), Zn at 2.00 Å (5 O)", "moved_from_there_Å": 1.64, "in_the_perfect_film_in_r²SCAN": {"C_Q_MHz": -3.68, "η": 0.71}, "C_Q_MHz": {"r²SCAN": -6.82, "LAK": -7.06, "HSE06": -6.87}, "η": {"r²SCAN": 0.49, "LAK": 0.42, "HSE06": 0.52}}, {"nucleus": "⁷¹Ga of atom 14", "is": "a metal with a share of the trapped electrons", "neighbours": "O at 1.94, 1.97 and 2.06 Å; nearest metal Zn at 2.44 Å", "from_the_defect_Å": 3.0, "in_the_perfect_film": "O at 1.82, 1.86, 1.88 and 1.92 Å; nearest metal Ga at 3.15 Å", "moved_from_there_Å": 0.28, "s_electrons_gained_in_r²SCAN": 0.19, "in_the_perfect_film_in_r²SCAN": {"C_Q_MHz": -14.9, "η": 0.28}, "C_Q_MHz": {"r²SCAN": -23.7, "LAK": -25.2, "HSE06": -24.9}, "η": {"r²SCAN": 0.82, "LAK": 0.77, "HSE06": 0.78}}, {"nucleus": "⁶⁷Zn of atom 59", "is": "a metal with a share of the trapped electrons", "neighbours": "O at 1.98, 1.99 and 2.14 Å; nearest metal Ga at 2.44 Å", "from_the_defect_Å": 3.31, "in_the_perfect_film": "O at 1.95, 1.97, 1.97 and 2.04 Å; nearest metal Zn at 2.86 Å", "moved_from_there_Å": 0.59, "s_electrons_gained_in_r²SCAN": 0.07, "in_the_perfect_film_in_r²SCAN": {"C_Q_MHz": -15.8, "η": 0.21}, "C_Q_MHz": {"r²SCAN": 19.5, "LAK": 20.3, "HSE06": 20.4}, "η": {"r²SCAN": 0.3, "LAK": 0.34, "HSE06": 0.34}}], "other_atoms_within_4_Å": {"columns": "the atom (and its neighbours), its distance from the defect in Å, C_Q in MHz in the perfect film in r²SCAN, the same here in r²SCAN, LAK and HSE06, and η here in r²SCAN", "rows": ["O 137 (Ga2Zn) 2.20 5.52 5.03 4.70 5.23 0.68", "Ga 44 (5 O, was 4 O) 2.40 30.6 14.9 15.1 15.4 0.99", "O 140 (Ga3) 2.61 5.88 5.52 5.13 5.76 0.21", "Zn 54 (5 O) 2.66 26.7 -23.3 -23.7 -24.2 0.75", "Ga 18 (4 O) 2.71 -9.9 7.9 8.0 8.2 0.38", "O 148 (Ga2Zn2) 3.06 3.59 3.84 3.72 3.92 0.78", "O 144 (Ga3) 3.07 5.09 4.14 3.77 4.34 0.64", "O 145 (Ga2Zn) 3.08 5.01 4.96 4.53 5.17 0.38", "Zn 68 (5 O) 3.12 -14.5 15.1 15.4 15.5 0.12", "O 77 (Ga2Zn2, was GaZn2) 3.14 5.21 2.35 2.20 2.48 0.56", "Ga 17 (4 O) 3.17 -21.6 -22.2 -22.2 -23.3 0.70", "O 149 (Ga2Zn2) 3.33 3.17 2.23 2.07 2.35 0.15", "O 127 (Ga3) 3.37 5.45 5.70 5.34 5.86 0.27", "Zn 70 (4 O) 3.46 22.3 23.7 24.3 23.9 0.25", "Ga 25 (4 O) 3.59 -10.7 11.4 11.3 12.0 0.78", "O 89 (Ga3) 3.77 5.04 3.65 3.35 3.85 0.67", "O 113 (GaZn2) 3.83 3.40 -4.73 -4.49 -4.88 0.91", "Ga 45 (4 O) 3.87 -14.5 14.0 13.9 14.5 0.64", "O 101 (Ga3) 3.92 6.06 5.85 5.50 6.02 0.32", "Ga 19 (5 O) 4.00 28.0 28.9 29.1 29.8 0.39"]}, "run_times": ["r²SCAN ground state, with core levels and field gradients, in VASP, 2 runs (168 to 169 atoms): 461 to 568 s each on 16 vCPUs (AMD EPYC).", "LAK ground state, with core levels and field gradients, in VASP (169 atoms): 787 s on 16 vCPUs (AMD EPYC).", "HSE06 ground state, with core levels and field gradients, in VASP (169 atoms): 2,454 s on 16 vCPUs (Intel Xeon)."]}